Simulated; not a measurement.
{"formula": "CsAg5Te3", "space_group": "P4_2/mnm", "property": "relaxed structure and ground state", "method": {"name": "optB86b-vdW", "program": "VASP 6.6.1", "in_general": "The crystal is relaxed with density functional theory in VASP, a plane-wave PAW code, using optB86b-vdW, a nonlocal van der Waals functional, with spin. DFT starts from a learned potential's guess (PET-MAD or PET-OMat) where that lies near the starting structure, and from the starting structure too where the guess goes far. A few collinear magnetic orders are tried wherever a moment survives, and the relaxation keeps the starting symmetry unless such an order lowers it. All this is at 0 K, for perfectly ordered crystals, without zero-point energy, spin–orbit coupling or a Hubbard U. VASP gives the energies, forces and stresses, and our own optimiser moves the atoms and the cell, with the stress corrected for the finite cutoff."}, "values": {"volume_Å3_per_atom": 27.0, "density_g_per_cm3": 7.21, "formation_energy_eV_per_atom": -0.273, "band_gap_eV": 0.0, "magnetic_order": "none"}, "structure": {"cell": {"a": 14.616, "c": 4.551}, "sites": [["Cs", "4f", 0.1124, 0.1124, 0], ["Ag", "4g", 0.1787, 0.8213, 0], ["Ag", "8i", 0.0146, 0.398, 0], ["Ag", "8i", 0.2118, 0.4156, 0], ["Te", "4f", 0.4017, 0.4017, 0], ["Te", "8i", 0.1774, 0.616, 0]], "relaxed_in": "optB86b-vdW", "starting_structure": "a measured one from the Crystallography Open Database", "before_relaxation": {"space_group": "P4_2/mnm", "cell": {"a": 14.672, "c": 4.601}, "sites": [["Cs", "4f", 0.1133, 0.1133, 0], ["Ag", "4g", 0.1762, 0.8238, 0], ["Ag", "8i", 0.0177, 0.3955, 0], ["Ag", "8i", 0.2142, 0.4184, 0], ["Te", "4f", 0.4003, 0.4003, 0], ["Te", "8i", 0.1721, 0.6154, 0]]}}, "measured": ["Measured at an unlisted temperature: a = 14.672 Å and c = 4.601 Å (Li et al., Journal of Alloys and Compounds, 1995; COD 1509919). The relaxed volume is 1.8% smaller. In the measured cell, the relaxed fractional coordinates put every atom within 0.08 Å of its measured place."], "notes_on_the_results": {"notes": ["Relaxed CsAg₅Te₃: space group P4_2/mnm, 36 atoms in the primitive cell, 27.00 Å³ per atom, 7.21 g/cm³", "Neighbours: Cs has 8 Te (4 at 3.82 and 4 at 3.84 Å) [CsTe₈ cube]. Ag1 has 4 Te (2 at 2.82 and 2 at 3.00 Å) and 4 Ag at 3.10 Å [AgTe₄ tetrahedron, angles 91 to 114°]. Ag2 has 3 Te (1 at 2.81 and 2 at 2.93 Å) and 8 Ag at 2.89 to 3.14 Å. Ag3 has 4 Te (1 at 2.78, 1 at 2.97 and 2 at 3.00 Å) and 5 Ag (1 at 2.89, 2 at 3.10 and 2 at 3.14 Å) [AgTe₄ tetrahedron, angles 99 to 116°]. Te1 has 4 Ag (2 at 2.78 and 2 at 2.82 Å) and 4 Cs at 3.84 Å [TeAg₄Cs₄ square antiprism]. Te2 has 7 Ag at 2.81 to 3.00 Å and 2 Cs at 3.82 Å.", "Formation energy: −0.273 eV per atom, from bcc Cs (space group Im-3m), fcc Ag (space group Fm-3m) and trigonal Te (space group P3_121).", "Magnetism: no moments. No lower state came from starting with parallel spins.", "Band gap (optB86b-vdW): none, or under 0.05 eV, as the valence and conduction bands touch or nearly do. They are at most 0.01 eV apart, and the search goes no further. The density of states at the Fermi level, averaged over about 0.1 eV, is 0.03 per eV per atom."]}, "run_times": {"this_calculation": ["The learned potential PET-MAD, first guess at the structure, which DFT may not use (36 atoms): 12 s on 4 vCPUs (AMD EPYC).", "VASP, optB86b-vdW single point, 4 runs (36 atoms): from 6.9 min (6 k-points, spin-polarised, light settings) to 19 min (81 k-points) on 32 vCPUs, summing to 47 min.", "The learned potential PET-OMat, finite-difference Hessian to precondition DFT's relaxation (36 atoms): 10 s on 4 vCPUs (Intel Xeon).", "VASP, optB86b-vdW relaxation (36 atoms, 20 k-points, 5 steps): 70 min on 32 vCPUs (Intel Xeon).", "VASP, optB86b-vdW single point with band energies (36 atoms, 81 k-points, bands at 106 k-points): 49 min on 32 vCPUs (AMD EPYC).", "Together these used 89 vCPU-hours."]}}